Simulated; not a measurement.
{"formula": "Fr5AgO2Se", "space_group": "P4/mmm", "property": "electric field gradients and quadrupole couplings", "method": {"name": "r²SCAN+rVV10", "program": "dft", "known_error": "In our tests on 74 crystals, 83 quadrupole couplings of various elements lay typically 10% from the measured ones, and within 25% four times in five, though small ones can be far off."}, "notes": ["The gradients are for atoms at rest. Vzz is the tensor's principal value of largest size. A coupling is the size of eQVzz/h, for the isotope's tabulated quadrupole moment Q (Stone, IAEA, INDC(NDS)-0833, 2021). A site's number counts its element's sites in the structure's order.", "We haven't compared a gradient at Fr1 and Fr2 with measurement, so the known error doesn't cover it.", "The values leave out spin–orbit coupling.", "The remaining notes are on the crystal's structure and ground state.", "Nearly all the compounds of Fr from which the hull is built are copies of like elements' compounds, so a missing competing phase is likelier than usual.", "r²SCAN+rVV10 puts Cu's and Ag's filled d levels too high, so such a compound's gap is typically 0.6 to 1.1 eV too narrow, and can close."], "structure": {"cell": {"a": 5.956, "c": 9.875}, "sites": [["Fr", "1a", 0, 0, 0], ["Fr", "4i", 0, 0.5, 0.2588], ["Ag", "1b", 0, 0, 0.5], ["O", "2g", 0, 0, 0.2969], ["Se", "1c", 0.5, 0.5, 0]], "relaxed_in": "r²SCAN+rVV10", "starting_structure": "a guess, made by putting other elements into another crystal's structure, with its cell estimated from like compounds, by learned potentials and a fit to DFT's volumes"}, "values": {"sites": {"Fr1": {"Vzz_1e21_V_per_m2": -42.8, "asymmetry": 0.0}, "Fr2": {"Vzz_1e21_V_per_m2": -48.1, "asymmetry": 0.02}, "Ag": {"Vzz_1e21_V_per_m2": -27.3, "asymmetry": 0.0}, "O": {"Vzz_1e21_V_per_m2": 8.95, "asymmetry": 0.0, "Vzz_axis": "along c (towards a neighbouring Ag)", "isotope": "17O", "quadrupole_coupling_size_MHz": 5.54, "highest_NQR_line_MHz": 1.66}, "Se": {"Vzz_1e21_V_per_m2": -0.79, "asymmetry": 0.0}}}, "ground_state": {"method": "r²SCAN+rVV10", "program": "dft", "energy_above_hull_meV_per_atom": 33, "magnetic_order": "none"}, "notes_on_the_results": {"notes": ["By Löwdin's projections, O's p orbital along the axis of Vzz holds 1.61 electrons, and the two across it 1.86 each on average. These counts move charge from anions to cations, so they compare only between sites with like neighbours, and to about 0.03 electron. In our tests such counts followed large changes of a gradient, but not always those of about 10%."]}, "run_times": {"this_property": ["r²SCAN+rVV10 single point with electric field gradients (9 atoms, 128 k-points): 20 s on 4 vCPUs (AMD EPYC).", "r²SCAN+rVV10 single point (9 atoms, 128 k-points): 24 s on 4 vCPUs (AMD EPYC).", "Together these used 2.9 vCPU-minutes."]}}